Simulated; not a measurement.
{"formula": "NaLaMgTeO6", "space_group": "P2_1/m", "property": "Bader charges", "method": {"name": "r²SCAN, with Bader's analysis of the density", "program": "our DFT code", "known_error": "In our tests on over 100 crystals, our DFT code's and VASP's mean charges of an element differed by 0.01 e in the median, and by about 0.3 e at most, in perchlorates, where our DFT code's match a calculation with all the electrons."}, "notes": ["A Bader charge is not an oxidation state: in a salt it's usually smaller, and in an alloy it also counts how the atoms share the space.", "Our own script averages the atoms' charges, and gives any maximum of the density on a bond between two like atoms of a non-metal or metalloid to those atoms.", "The values leave out spin–orbit coupling.", "The remaining notes are on the crystal's structure and ground state.", "The gap in r²SCAN is typically 20 to 30% too narrow, by our tests."], "structure": {"cell": {"a": 5.569, "b": 5.542, "c": 7.86, "beta": 90.29}, "sites": [["Na", "2e", 0.2364, 0.25, 0.4993], ["La", "2e", 0.2451, 0.25, 0.0012], ["Mg", "2e", 0.7484, 0.25, 0.2682], ["Te", "2e", 0.7445, 0.25, 0.7434], ["O", "2e", 0.6695, 0.25, 0.5132], ["O", "2e", 0.8069, 0.25, 0.9931], ["O", "4f", 0.0162, 0.5051, 0.2662], ["O", "4f", 0.4951, 0.509, 0.2008]], "relaxed_in": "r²SCAN", "starting_structure": "a calculated one from the Materials Project"}, "values": {"mean_charges_e": {"Na": 0.9, "La": 2.18, "Mg": 1.78, "Te": 3.46, "O": -1.39}, "mean_basin_volumes_Å3": {"Na": 8.8, "La": 17.1, "Mg": 4.6, "Te": 8.2, "O": 13.8}}, "ground_state": {"method": "r²SCAN", "program": "our DFT code", "energy_above_hull_meV_per_atom": 0, "magnetic_order": "none"}, "run_times": {"this_property": ["Our DFT code, r²SCAN single point with Bader charges (20 atoms, 150 k-points): 12 s on 16 vCPUs (AMD EPYC)."]}}